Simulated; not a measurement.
{"formula": "BaYNiS3", "space_group": "Cmcm", "property": "band gap", "method": {"name": "HSE06, without phonons or spin–orbit coupling", "program": "dft", "known_error": "In our tests on 44 magnetic insulators of 3d metals, HSE06 missed the measured gap, mostly an edge of absorption, by 0.7 eV on average, and was usually too wide."}, "notes": ["Whether the gap is direct is judged in the zone of the magnetic cell, which is twice as large as the crystal's primitive cell and folds its bands.", "HSE06 can open a false gap in a magnetic chalcogenide, pnictide or intermetallic compound of V, Cr, Fe, Co or Ni that is really a metal, or make a real gap far too wide: in one of our tests three times the measured one.", "The remaining notes are on the crystal's structure and ground state.", "Without a U, r²SCAN can turn an insulating sulfide or selenide with moments into a metal, as r²SCAN did GaV₄S₈ in our tests, though most such metals had no gap in HSE06 either.", "r²SCAN can give a metal moments that are too large, or that the real one lacks, and can choose the wrong order."], "caution": "The crystal's structure or ground state is in some doubt; see the notes after the results.", "values": {"band_gap_eV": 1.15, "gap_type": "indirect", "least_direct_gap_eV": 1.28}, "structure": {"cell": {"a": 3.99, "b": 13.489, "c": 10.219}, "sites": [["Ba", "4c", 0, 0.2569, 0.25], ["Y", "4a", 0, 0, 0], ["Ni", "4c", 0, 0.5287, 0.25], ["S", "4c", 0, 0.9365, 0.25], ["S", "8f", 0, 0.3694, 0.5679]], "relaxed_in": "r²SCAN", "starting_structure": "a calculated one from the Alexandria database"}, "ground_state": {"method": "r²SCAN", "program": "dft", "energy_above_hull_meV_per_atom": 36, "band_gap_eV": 0.0, "magnetic_order": "antiferromagnetic", "kind_of_order_is_decided_in_this_method": false}, "notes_on_the_results": {"notes": ["The structure was relaxed as a metal's, since r²SCAN leaves it no gap.", "The remaining notes are on the crystal's structure and ground state.", "The magnetic order is undecided, since the lowest states are too close to rank with confidence.", "In its magnetic order, a distortion strains the crystal by up to 0.7% and shifts atoms by up to 0.05 Å, which is averaged out in the structure that is given."]}, "run_times": {"this_property": ["HSE06 single point with band energies (24 atoms, 20 k-points, bands at 5 k-points, spin-polarised): 2.3 min on 32 vCPUs (AMD EPYC)."]}}